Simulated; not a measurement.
{"formula": "Hf2N2S", "space_group": "P-3m1", "property": "point defect", "of": {"defect": "interstitial S"}, "method": {"name": "HSE06 supercell at one k-point, with the atoms held where r²SCAN left them after a search in PBEsol, and corrected for its size", "program": "VASP 6.6.1, with our DFT code for the band gap and the permittivities, and pydefect 0.10.1 for the correction"}, "notes": ["Charges from 0 to −2 were calculated, in a supercell of 60 atoms whose images lie 9.6 Å apart. There, at one mean-value k-point, away from Γ, VASP relaxed twelve defect structures with PBEsol, and then, with r²SCAN, the best at each charge that the defect held. A relaxation stops, often at its first step in the second functional, once it is predicted to gain under 4 meV more in the first or 8 meV in the second, and that gain is counted. One that runs out of steps may have up to 50 meV left. The size correction (after Kumagai and Oba) uses a static permittivity of 21 to 25 by axis.", "VASP then ran HSE06 on one of the defect's structures and on the perfect cell, with the atoms held. Those are the states that were stable in r²SCAN or might become so, and the hybrid hasn't tested any other charge. The valence-band top is the perfect cell's highest level, moved by r²SCAN's step from its k-point to the true top, and the gap of 1.8 eV is HSE06's by our DFT code. These values leave out spin–orbit coupling, which hardly changes the ground state's gap.", "Only its likeliest places were calculated, so a lower one may have been missed. Only the nearest neighbours are listed, so longer bonds may be left out.", "The remaining notes are on the crystal's structure and ground state.", "A real form can lie above another if it is made at high pressure or temperature. DFT can also misrank two forms, as r²SCAN puts rutile above anatase, and hcp Co above bcc.", "The gap in r²SCAN is typically 20 to 30% too narrow, by our tests."], "caution": "The crystal's structure or ground state is in some doubt; see the notes after the results.", "structure": {"cell": {"a": 3.579, "c": 6.418}, "sites": [["Hf", "2d", "1/3", "2/3", 0.2966], ["N", "2d", "1/3", "2/3", 0.6342], ["S", "1a", 0, 0, 0]], "relaxed_in": "r²SCAN", "starting_structure": "a calculated one from the Materials Project"}, "values": {"host_band_gap_eV": 1.76, "stable_charges": [0], "further_charges_may_be_stable": true, "transition_levels": []}, "ground_state": {"method": "r²SCAN", "program": "our DFT code", "energy_above_hull_meV_per_atom": 15, "magnetic_order": "none"}, "notes_on_the_results": {"notes": ["The defect is neutral at every Fermi level, with no level found in the gap. No positive state was found to be stable in the gap. No negative state was found to be stable in the gap.", "Counting from the valence-band top, the study from r²SCAN's energies, in the same gap, has no level in the gap.", "At a charge of 0, it has 1 S at 1.95 Å, and one S atom has moved 1.0 Å away from it.", "No run was made at a positive charge, since the search stops where PBEsol shows no level of the defect's own for more holes, so such a state isn't ruled out.", "The remaining notes are on the crystal's structure and ground state.", "The crystal lies 15 meV per atom above another structure of this formula, one built by analogy with a form of Zr₂N₂S, in space group P6_3/mmc."], "on_the_method": {"known_error": "This sort of defect wasn't checked systematically, but donors' levels deeper than 0.1 eV were 0.3 eV from measured ones on average, and anion vacancies' 0.5 eV."}}, "run_times": {"this_property": ["Our DFT code, r²SCAN single point (5 atoms, 196 k-points): 5 s on 4 vCPUs (AMD EPYC).", "Our DFT code, HSE06 single point (5 atoms, 243 k-points): 13 s on 16 vCPUs (AMD EPYC).", "Our DFT code, r²SCAN single point with band energies (5 atoms, 320 k-points, bands at 4 k-points): 5 s on 4 vCPUs (AMD EPYC).", "Our DFT code, r²SCAN DFPT Γ-point phonons, permittivity and Born charges with their ground state (5 atoms, 243 k-points, further k-points of its own for the field's response): 32 s on 4 vCPUs (AMD EPYC).", "pydefect, finite-size charge corrections, 6 runs: 2 s each on 4 vCPUs (AMD EPYC), summing to 12 s.", "Its runs, timed or not, include those on the perfect crystal, and the semilocal search for the defect's structures."]}}